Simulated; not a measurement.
{"formula": "Fr2PbO3", "space_group": "Cmcm", "property": "refractive index and optical absorption", "method": {"name": "r²SCAN by independent particles, moved to HSE06's gap, without excitons, local fields, phonons or spin–orbit coupling", "program": "dft", "known_error": "In our tests on 54 crystals with direct gaps over 1.2 eV, it missed the refractive index measured below the gap by 3% on average, while Abbe numbers were about a quarter too high, and absorption near the edge was often only half the measured."}, "notes": ["If p, d or f levels of Pb form a band edge, spin–orbit coupling mixes them, which can brighten a weak or forbidden transition, though not one that parity forbids, and can shrink the spread between polarisations.", "The onsets share the error of HSE06's gap. In our tests on 150 semiconductors to which it gave 1 to 4 eV, HSE06 missed the measured gap by 0.3 eV on average, and was up to about 1 eV too narrow in ionic ones.", "The remaining notes are on the crystal's structure and ground state.", "Nearly all the compounds of Fr from which the hull is built are copies of like elements' compounds, so a missing competing phase is likelier than usual.", "The gap in r²SCAN is typically 20 to 30% too narrow, by our tests."], "structure": {"cell": {"a": 11.652, "b": 7.987, "c": 6.129}, "sites": [["Fr", "8g", 0.1632, 0.148, 0.25], ["Pb", "4c", 0, 0.5873, 0.25], ["O", "4c", 0, 0.8433, 0.25], ["O", "8e", 0.3789, 0, 0]], "relaxed_in": "r²SCAN", "starting_structure": "a guess, made by putting other elements into another crystal's structure, with its cell estimated from like compounds, by learned potentials and a fit to DFT's volumes"}, "values": {"refractive_index_at_long_wavelengths": 1.99, "electronic_permittivity": 3.96, "refractive_index_at_589_nm": 2.09, "refractive_index_at_589_nm_by_polarisation": {"along a": 2.06, "along b": 2.09, "along c": 2.11}, "birefringence_at_long_wavelengths": 0.03, "birefringence_at_589_nm": 0.045, "abbe_number": null, "onset_of_direct_absorption_at_1_per_μm_eV": 2.74, "onset_above_band_gap_eV": 0.14, "onset_of_direct_absorption_at_10_per_μm_eV": 3.37, "direct_absorption_at_589_nm_per_μm": 0, "efficiency_of_an_ideal_solar_cell_0.5_μm_thick_by_direct_absorption_percent": 8.2}, "ground_state": {"method": "r²SCAN", "program": "dft", "energy_above_hull_meV_per_atom": 0, "magnetic_order": "none"}, "notes_on_the_results": {"notes": ["Every transition is moved up by 0.79 eV, which makes the least direct gap 2.62 eV, as in HSE06. That is also its band gap, to within 0.02 eV.", "The transition across r²SCAN's least direct gap, at Γ, is weak: its Kane energy 2|p|²/m is 0.66 eV, as a mean over polarisations (0.00 along a, 0.00 along b and 2.0 along c). The first transition at that point whose mean Kane energy is 1 eV or more lies 0.29 eV higher.", "Some polarisation reaches 1 per μm at 2.63 eV, and at 2.90 eV all of them do, a spread of 0.27 eV. By axis, it is first reached at 2.81 eV along a, 2.90 eV along b and 2.63 eV along c.", "Up to 10 eV, the mean ε₂, smoothed by 0.1 eV, has 5 peaks, of which the lowest in energy and the most prominent are 2.5 at 3.9 eV, 1.9 at 5.8 eV, 3.8 at 7.0 eV and 2.7 at 9.2 eV.", "The mean index rises by 0.1135 from 656 to 486 nm, for an Abbe number of 9.6, which doesn't count, since the crystal absorbs at or near those wavelengths.", "Sunlight (AM1.5G) offers 5.0 mA/cm² above the band gap of 2.60 eV, of which a film 500 nm thick on a mirror, with no reflection at its front, absorbs 3.9. With only the radiative loss of a perfect absorber with that gap, a film's efficiency would be 8.2%."]}, "run_times": {"this_property": ["HSE06 single point with band energies (12 atoms, 36 k-points, bands at 6 k-points): 20 s on 32 vCPUs (Intel Xeon).", "r²SCAN single point with independent-particle optics, 2 runs (12 atoms, 72 k-points): 34 s (1 k-point for the optics, 21 empty bands) and 8.1 min (53 empty bands, k·p interpolation between the k-points) on 4 vCPUs (Intel Xeon).", "Together these used 45 vCPU-minutes."]}}